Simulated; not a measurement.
{"formula": "YbPSe4", "space_group": "P-1", "property": "orbital make-up of the electronic states", "method": {"name": "r²SCAN+rVV10, with Löwdin's projections of the states", "program": "our DFT code", "known_error": "In our tests on 61 crystals, our DFT code and VASP agreed within 0.05 eV on a centre and 1 point on a share nine times in ten, but another choice of orbitals often changes a share by 10 to 60% of itself, and typically moves a centre by 0.1 eV, or by 0.3 for an early metal's d and 0.7 for a metal's p."}, "notes": ["Our DFT code projects the states on free atoms' orbitals, made orthogonal by Löwdin's method, and our own script averages over energy, so counts and shares are approximate.", "A shell's centre is the mean energy of the middle 80% of its filled states, over all its element's atoms, and its marks are the means around their 10% and 90% points. Its count includes its share of the bonds, so a formally empty shell has one too.", "Energies are from the Fermi level, and states are counted down to −12 eV, or −17 for Yb 5d, P 3p and Se 4p. A shell may have gaps between its marks, so its centre is a mean and needn't be a level. Weight in a distant band can pull a mark far out, and the centre too.", "Densities of states are of both spins, and are converged to about 5%, except beside narrow peaks and in dips. Those at the Fermi level are averaged over about 0.1 eV, so beside a steep edge they take in its tail.", "The rest of the states lies in shells that aren't named, such as most elements' outer s, or in no orbital, as between the atoms. Most metals' empty p shells aren't projected on, so their neighbours' counts and shares take in part of that weight.", "The d shell of Yb is wide enough to take in part of the neighbours' states, so its weight in the filled states and at the Fermi level can be too high.", "These states are calculated without spin–orbit coupling, which would split Se 4p and Yb 4f.", "The remaining notes are on the crystal's structure and ground state.", "r²SCAN binds trivalent Yb too weakly, by about 0.6 eV for each Yb atom beyond its usual error, and divalent YbCl₂ by 0.4, in our tests against measurement. It also puts Yb's filled 4f levels too high, which narrows the gap of a compound of divalent Yb or closes it.", "r²SCAN+rVV10 can give a metal moments that are too large, or that the real one lacks, and can choose the wrong order."], "caution": "The crystal's structure or ground state is in some doubt; see the notes after the results.", "values": {"filled_shells": {"Yb 5d": {"electrons_per_atom": 1.8, "centre_eV": null, "lower_mark_eV": null, "upper_mark_eV": -0.8}, "Yb 4f": {"electrons_per_atom": 13.4, "centre_eV": -1.37, "lower_mark_eV": -2.0, "upper_mark_eV": -0.7}, "P 3p": {"electrons_per_atom": 2.9, "centre_eV": null, "lower_mark_eV": null, "upper_mark_eV": -3.8}, "Se 4p": {"electrons_per_atom": 4.4, "centre_eV": -2.31, "lower_mark_eV": -5.5, "upper_mark_eV": -0.6}}, "states_at_the_fermi_level_per_eV_per_atom": 0.49, "mean_states_per_eV_per_atom_in_ranges_from_the_fermi_level": {"−1.5 to 0 eV": 1.58, "−0.3 to 0 eV": 0.49, "0 to 0.3 eV": 0.55, "0 to 1.5 eV": 0.11}, "shares_at_the_fermi_level_percent": {"Yb 4f": 66, "Se 4p": 30, "Yb 5d": 2, "the rest": 1}, "states_at_the_fermi_level_per_eV_per_atom_of_its_element": {"Yb 5d": 0.057, "Yb 4f": 1.96, "P 3p": 0.009, "Se 4p": 0.22}}, "structure": {"cell": {"a": 6.683, "b": 6.807, "c": 6.992, "alpha": 82.72, "beta": 88.1, "gamma": 83.07}, "sites": [["Yb", "2i", 0.2131, 0.2002, 0.0665], ["P", "2i", 0.2953, 0.768, 0.7956], ["Se", "2i", 0.0819, 0.0427, 0.7328], ["Se", "2i", 0.1037, 0.5345, 0.753], ["Se", "2i", 0.3888, 0.755, 0.1001], ["Se", "2i", 0.438, 0.2398, 0.3951]], "relaxed_in": "r²SCAN+rVV10", "starting_structure": "a guess, made by putting other elements into another crystal's structure, and relaxing or resizing it with learned potentials"}, "ground_state": {"method": "r²SCAN+rVV10", "program": "our DFT code", "energy_above_hull_meV_per_atom": 14, "magnetic_order": "antiferromagnetic"}, "notes_on_the_results": {"notes": ["Part of Yb 5d lies far down, among the s bands, which pull its lower mark down to −13.7 eV, and can pull its centre too, which comes out at −5.04 eV, so neither is given as a value.", "Part of P 3p lies far down, among the s bands, which pull its lower mark down to −13.0 eV, and can pull its centre too, which comes out at −6.58 eV, so neither is given as a value.", "Within 1.5 eV of the Fermi level the density of states, per eV and atom and averaged over about 0.1 eV, is highest (5.31) at the lower end of that range. Unaveraged, it is under 0.002, as in a gap or a very light band, from about +0.30 to +1.55 eV.", "The remaining notes are on the crystal's structure and ground state.", "With an open 4f shell on Yb, the crystal may really have a gap: in our tests r²SCAN left none in NaYbS₂, to which HSE06 gave 2.2 eV."]}, "run_times": {"this_property": ["Our DFT code, r²SCAN+rVV10 single point with density of states (24 atoms, 80 k-points, 560-point k-mesh for the density of states, spin-polarised): 14 min on 16 vCPUs (AMD EPYC)."]}}